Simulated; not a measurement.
{"material": "P6₃/mmc TiSe(10-10) on Cmcm TaB(010)", "family": "joints between two conductors", "design": {"substrate": "TaB", "film": "TiSe", "fit": 1}, "method": "One abrupt interface between two stoichiometric slabs in vacuum, at 0 K, with the film strained to the substrate. Indices are on the axes of each space group's standard setting. Each crystal was relaxed beforehand in r²SCAN+rVV10 in VASP. The learned potential PET-MAD ranked its faces and endings, and with D3 chose the arrangement, and but for magnetic metals and some other magnets set the film's thinning and inner displacements and each slab's far face, which DFT holds as they are. r²SCAN+rVV10 in our DFT code (PAW, 480 eV, dipole correction) relaxed up to 6 Å on each side of the interface, and the same atoms of each slab alone, for up to three pairs of endings. The values are those of the pair with the highest work of separation less the cost of its two cuts, which is the potential's less what the bare slabs gain in DFT.", "check_against_measurements": {"summary": "The works were compared with published values for 30 pairs. The 6 pairs of solid elements, whose values rest on estimated surface energies, were 0.27 J/m² off (root mean square), but the 24 of a metal on a carbide, nitride or boride, mostly measured as liquid drops and then raised by 28% (the median by which the solid metals' calculated surface energies exceed their liquids' measured surface tensions), were 1.3 J/m² too high on average, and their differences hardly beat predicting none (1.15 against 1.26 J/m²). The work functions of 41 faces, nearly all of elements, were 0.31 eV off, and 0.11 eV too low on average. Works between other compounds, and the distance, are unchecked. About a fifth of the library was added after this comparison: most of its magnets, ordered alloys and semimetals, every crystal of over 24 atoms, and those with Pr, Nd or a noble gas.", "properties": {"work of separation": {"bar": "missed, with an error in a change of 1.18 J/m², against a bar of 0.45 and 1.44 for predicting no change", "least_change_taken_as_resolved": "1.45 J/m²"}, "contact potential": {"bar": "missed, with an error in a change of 0.41 eV, against a bar of 0.30 and 0.82 for predicting no change", "least_change_taken_as_resolved": "0.45 eV"}}}, "warnings": ["Nothing tests how far the two crystals would react in time, or whether this interface could be grown. Other faces, endings or oxygen contents can give very different values."], "caution": "Some of these results are doubtful; see the notes after them.", "substrate": {"formula": "TaB", "space_group": "Cmcm", "lattice_lengths_A": [3.273, 8.664, 3.15], "face": "(010)", "cells_in_the_ending": 1, "outer_planes_before_relaxing": "Ta, B at 0.7 Å, B at 1.8 Å, Ta at 2.5 Å", "on_the_relaxed_bare_face": "each element's outermost atom lies at a depth of 0.0 Å for Ta and 0.7 Å for B", "bare_work_function_eV": 4.42}, "film": {"formula": "TiSe", "space_group": "P6_3/mmc", "lattice_lengths_A": [3.415, 3.415, 6.753], "face": "(10-10)", "cells_in_the_ending": 1, "outer_planes_before_relaxing": "Se, Ti₂ at 1.0 Å, Se at 2.0 Å, Se at 3.0 Å", "on_the_relaxed_bare_face": "each element's outermost atom lies at a depth of 0.0 Å for Se and 1.3 Å for Ti", "note": "The lattice lengths are the unstrained crystal's, and the bare levels the strained film's.", "bare_work_function_eV": 3.95}, "fit": "4 cells of TiSe(10-10) on 9 of TaB(010), with [2-423] along [001], in 92.8 Å² and 172 atoms; the film is strained by +2.3% and −1.7% in the plane and −0.2% along its normal", "values": {"work_of_separation_J_per_m2": 2.73, "shortest_distance_across_A": 2.5, "contact_potential_eV": -0.48}, "standard_errors": {"work_of_separation_J_per_m2": 0.36, "contact_potential_eV": 0.24, "shortest_distance_across_A": 0.18}, "definitions": {"work_of_separation_J_per_m2": "The energy to part the interface into two relaxed slabs, with the film still strained.", "shortest_distance_across_A": "The shortest distance between an atom of the substrate and one of the film.", "contact_potential_eV": "The film's work function less the substrate's, on the bare faces that join.", "standard_errors": "Rough allowances for tied endings, a field in a slab, charge in r²SCAN's bands or a semimetal's gap on the k-mesh. They aren't statistical, and leave out the method's own error."}, "search": ["the learned potential PET-MAD, with D3's dispersion, relaxed 32 placings of 2 pairs of endings, and has a work of separation of 2.61 J/m² for this one", "TaB ends, before relaxing and in one cell of its face, in Ta, B at 0.7 Å, B at 1.8 Å, Ta at 2.5 Å", "TiSe ends, before relaxing and in one cell of its face, in Se, Ti₂ at 1.0 Å, Se at 2.0 Å, Se at 3.0 Å"], "other_endings": ["in the same DFT with TaB ending in B, Ta at 0.7 Å, Ta at 2.5 Å, which ranks 0.64 J/m² behind: contact potential −0.95 eV and work of separation 2.01 J/m², with a bare work function of 4.90 eV for TaB and Se–B nearest across (its joined cell's furthest atom, of Ti, moved 1.00 Å)", "another pair of endings ties with the first, in this ranking or in the potential's alone, so its values could have come first"], "bonding": "shortest distance across 2.50 Å (Se–Ta, the film's atom first); contacts within 1.17 times their covalent radii and 0.7 Å of both atoms' shortest: Se–Ta 8.6 per nm² at 2.50–2.88 Å, Ti–Ta 10.8 per nm² at 2.74–3.49 Å", "structure": {"cell_A": [[9.451, 0.0, 0.0], [0.0, 9.819, 0.0], [0.0, 0.0, 38.4]], "symbols": "Ta B B Ta Ta B B Ta Ta B B Ta Ta B B Ta Ta B B Ta Ta B B Ta Ta B B Ta Ta B B Ta Ta B B Ta Ta B B Ta Ta B B Ta Ta B B Ta Ta B B Ta Ta B B Ta Ta B B Ta Ta B B Ta Ta B B Ta Ta B B Ta Ta B B Ta Ta B B Ta Ta B B Ta Ta B B Ta Ta B B Ta Ta B B Ta Ta B B Ta Ta B B Ta Ta B B Ta Se Ti Ti Se Se Ti Ti Se Se Ti Ti Se Se Ti Ti Se Se Ti Ti Se Se Ti Ti Se Se Ti Ti Se Se Ti Ti Se Se Ti Ti Se Se Ti Ti Se Se Ti Ti Se Se Ti Ti Se Se Ti Ti Se Se Ti Ti Se Se Ti Ti Se Se Ti Ti Se", "substrate_atoms": 108, "positions_from_the_learned_potential_A": [[0.79, 9.82, 7.28], [2.36, 1.63, 8.04], [0.79, 1.63, 9.01], [2.36, 3.27, 9.77], [0.79, 1.64, 11.58], [2.36, 3.27, 12.31], [0.79, 0.0, 13.35], [2.36, 1.63, 14.07], [0.78, 9.81, 15.89], [2.36, 1.65, 16.63], [0.78, 1.64, 17.59], [2.36, 3.27, 18.45], [0.79, 3.27, 7.28], [2.36, 4.91, 8.04], [0.79, 4.91, 9.01], [2.36, 6.54, 9.77], [0.79, 4.91, 11.58], [2.36, 6.55, 12.31], [0.79, 3.27, 13.35], [2.37, 4.91, 14.07], [0.79, 3.28, 15.88], [2.37, 4.89, 16.63], [0.81, 4.89, 17.6], [2.4, 6.51, 18.38], [0.79, 6.55, 7.28], [2.36, 8.18, 8.04], [0.79, 8.18, 9.01], [2.36, 9.82, 9.77], [0.79, 8.18, 11.58], [2.36, 0.0, 12.31], [0.79, 6.55, 13.35], [2.36, 8.18, 14.08], [0.79, 6.55, 15.91], [2.36, 8.18, 16.65], [0.78, 8.2, 17.61], [2.32, 0.04, 18.4], [3.94, 9.82, 7.28], [5.51, 1.63, 8.04], [3.94, 1.63, 9.01], [5.51, 3.27, 9.77], [3.94, 1.64, 11.58], [5.51, 3.27, 12.31], [3.94, 0.0, 13.35], [5.52, 1.63, 14.08], [3.94, 0.0, 15.91], [5.51, 1.64, 16.65], [3.92, 1.66, 17.6], [5.48, 3.3, 18.4], [3.94, 3.27, 7.28], [5.51, 4.91, 8.04], [3.94, 4.91, 9.01], [5.51, 6.54, 9.77], [3.94, 4.91, 11.58], [5.51, 6.55, 12.31], [3.94, 3.27, 13.35], [5.52, 4.91, 14.08], [3.94, 3.27, 15.88], [5.52, 4.94, 16.64], [3.95, 4.91, 17.59], [5.48, 6.51, 18.56], [3.94, 6.55, 7.28], [5.51, 8.18, 8.04], [3.94, 8.18, 9.01], [5.51, 9.82, 9.77], [3.94, 8.18, 11.58], [5.51, 0.0, 12.31], [3.94, 6.55, 13.35], [5.52, 8.18, 14.08], [3.95, 6.56, 15.89], [5.52, 8.17, 16.73], [3.94, 8.17, 17.62], [5.48, 0.06, 18.49], [7.09, 9.82, 7.28], [8.66, 1.63, 8.04], [7.09, 1.63, 9.01], [8.66, 3.27, 9.77], [7.09, 1.64, 11.58], [8.66, 3.27, 12.31], [7.09, 0.0, 13.35], [8.66, 1.63, 14.08], [7.09, 9.8, 15.93], [8.66, 1.61, 16.65], [7.1, 1.63, 17.6], [8.7, 3.25, 18.39], [7.09, 3.27, 7.28], [8.66, 4.91, 8.04], [7.09, 4.91, 9.01], [8.66, 6.54, 9.77], [7.09, 4.91, 11.58], [8.66, 6.55, 12.31], [7.09, 3.27, 13.35], [8.66, 4.91, 14.08], [7.09, 3.27, 15.89], [8.67, 4.9, 16.65], [7.07, 4.92, 17.6], [8.71, 6.49, 18.49], [7.09, 6.55, 7.28], [8.66, 8.18, 8.04], [7.09, 8.18, 9.01], [8.66, 9.82, 9.77], [7.09, 8.18, 11.58], [8.66, 0.0, 12.31], [7.09, 6.55, 13.35], [8.66, 8.18, 14.08], [7.09, 6.57, 15.93], [8.66, 8.2, 16.73], [7.09, 8.19, 17.7], [8.7, 0.05, 18.56], [4.73, 5.76, 31.12], [2.51, 5.62, 29.84], [4.59, 3.45, 29.84], [4.73, 0.85, 29.26], [3.54, 4.52, 27.94], [1.16, 4.56, 27.15], [3.57, 2.04, 27.14], [5.91, 2.07, 26.14], [4.71, 5.76, 25.14], [2.31, 5.69, 24.22], [4.78, 3.34, 24.17], [4.75, 0.81, 23.21], [3.49, 4.52, 22.14], [3.58, 6.89, 21.04], [5.86, 4.54, 21.25], [5.89, 1.97, 20.49], [2.37, 3.31, 31.12], [0.15, 3.16, 29.84], [2.23, 0.99, 29.84], [2.37, 8.22, 29.26], [1.18, 2.07, 27.94], [8.25, 2.1, 27.15], [1.21, 9.4, 27.14], [3.55, 9.43, 26.14], [2.41, 3.25, 25.13], [0.05, 3.35, 24.22], [2.34, 0.78, 24.16], [2.41, 8.15, 23.17], [1.21, 2.11, 22.15], [1.3, 4.42, 20.8], [3.4, 2.22, 20.82], [3.64, 9.44, 20.49], [0.01, 0.85, 31.12], [7.24, 0.71, 29.84], [9.32, 8.36, 29.84], [0.01, 5.76, 29.26], [8.27, 9.43, 27.94], [5.88, 9.47, 27.15], [8.3, 6.95, 27.14], [1.18, 6.98, 26.14], [0.0, 0.87, 25.14], [7.06, 0.79, 24.21], [0.06, 8.24, 24.17], [9.41, 5.8, 23.2], [8.32, 9.47, 22.21], [8.36, 2.02, 21.06], [1.19, 9.51, 21.23], [1.08, 7.03, 20.46], [7.1, 8.22, 31.12], [4.87, 8.07, 29.84], [6.96, 5.9, 29.84], [7.09, 3.31, 29.26], [5.91, 6.98, 27.94], [3.52, 7.01, 27.15], [5.93, 4.49, 27.14], [8.27, 4.52, 26.14], [7.13, 8.17, 25.14], [4.77, 8.25, 24.22], [7.06, 5.68, 24.15], [7.15, 3.25, 23.16], [5.85, 6.95, 22.21], [6.02, 9.33, 21.26], [8.16, 7.08, 21.25], [8.25, 4.63, 20.46]], "relaxed_positions_A": [[0.79, 9.82, 7.28], [2.36, 1.63, 8.04], [0.79, 1.63, 9.01], [2.36, 3.27, 9.77], [0.79, 1.64, 11.58], [2.36, 3.27, 12.31], [0.79, 0.0, 13.35], [2.36, 1.63, 14.07], [0.77, 9.8, 15.9], [2.35, 1.64, 16.65], [0.78, 1.63, 17.62], [2.37, 3.27, 18.47], [0.79, 3.27, 7.28], [2.36, 4.91, 8.04], [0.79, 4.91, 9.01], [2.36, 6.54, 9.77], [0.79, 4.91, 11.58], [2.36, 6.55, 12.31], [0.79, 3.27, 13.35], [2.36, 4.91, 14.07], [0.78, 3.27, 15.89], [2.37, 4.89, 16.64], [0.79, 4.89, 17.61], [2.39, 6.5, 18.38], [0.79, 6.55, 7.28], [2.36, 8.18, 8.04], [0.79, 8.18, 9.01], [2.36, 9.82, 9.77], [0.79, 8.18, 11.58], [2.36, 0.0, 12.31], [0.79, 6.55, 13.35], [2.36, 8.18, 14.08], [0.78, 6.55, 15.92], [2.36, 8.19, 16.68], [0.78, 8.2, 17.64], [2.3, 0.04, 18.44], [3.94, 9.82, 7.28], [5.51, 1.63, 8.04], [3.94, 1.63, 9.01], [5.51, 3.27, 9.77], [3.94, 1.64, 11.58], [5.51, 3.27, 12.31], [3.94, 0.0, 13.35], [5.51, 1.63, 14.08], [3.94, -0.0, 15.93], [5.51, 1.64, 16.69], [3.93, 1.65, 17.63], [5.45, 3.32, 18.43], [3.94, 3.27, 7.28], [5.51, 4.91, 8.04], [3.94, 4.91, 9.01], [5.51, 6.54, 9.77], [3.94, 4.91, 11.58], [5.51, 6.55, 12.31], [3.94, 3.27, 13.35], [5.52, 4.91, 14.07], [3.94, 3.26, 15.9], [5.51, 4.93, 16.65], [3.94, 4.91, 17.61], [5.5, 6.49, 18.55], [3.94, 6.55, 7.28], [5.51, 8.18, 8.04], [3.94, 8.18, 9.01], [5.51, 9.82, 9.77], [3.94, 8.18, 11.58], [5.51, 0.0, 12.31], [3.94, 6.55, 13.35], [5.52, 8.18, 14.08], [3.95, 6.57, 15.9], [5.52, 8.18, 16.76], [3.94, 8.18, 17.65], [5.51, 0.05, 18.55], [7.09, 9.82, 7.28], [8.66, 1.63, 8.04], [7.09, 1.63, 9.01], [8.66, 3.27, 9.77], [7.09, 1.64, 11.58], [8.66, 3.27, 12.31], [7.09, 0.0, 13.35], [8.66, 1.63, 14.07], [7.08, 9.8, 15.94], [8.66, 1.61, 16.67], [7.09, 1.63, 17.62], [8.72, 3.23, 18.41], [7.09, 3.27, 7.28], [8.66, 4.91, 8.04], [7.09, 4.91, 9.01], [8.66, 6.54, 9.77], [7.09, 4.91, 11.58], [8.66, 6.55, 12.31], [7.09, 3.27, 13.35], [8.66, 4.91, 14.08], [7.08, 3.27, 15.91], [8.66, 4.9, 16.67], [7.08, 4.9, 17.62], [8.69, 6.48, 18.53], [7.09, 6.55, 7.28], [8.66, 8.18, 8.04], [7.09, 8.18, 9.01], [8.66, 9.82, 9.77], [7.09, 8.18, 11.58], [8.66, 0.0, 12.31], [7.09, 6.55, 13.35], [8.66, 8.18, 14.08], [7.09, 6.56, 15.95], [8.65, 8.19, 16.75], [7.09, 8.18, 17.73], [8.68, 0.05, 18.57], [4.73, 5.79, 31.3], [2.51, 5.65, 30.01], [4.59, 3.48, 30.01], [4.73, 0.88, 29.44], [3.54, 4.55, 28.12], [1.16, 4.59, 27.33], [3.57, 2.07, 27.32], [5.91, 2.1, 26.32], [4.65, 5.85, 25.29], [2.2, 5.58, 24.35], [4.88, 3.5, 24.26], [4.65, 0.96, 23.32], [3.5, 4.56, 22.19], [3.7, 6.87, 20.85], [5.97, 4.67, 21.49], [5.88, 2.09, 20.56], [2.37, 3.34, 31.3], [0.15, 3.19, 30.01], [2.23, 1.02, 30.01], [2.37, 8.25, 29.44], [1.18, 2.1, 28.12], [8.25, 2.13, 27.33], [1.21, 9.43, 27.32], [3.55, 9.46, 26.32], [2.47, 3.21, 25.27], [0.16, 3.51, 24.34], [2.22, 0.68, 24.23], [2.49, 8.1, 23.29], [1.18, 2.1, 22.2], [1.3, 4.41, 20.8], [3.39, 2.2, 20.77], [3.62, 9.46, 20.53], [0.01, 0.88, 31.3], [7.24, 0.74, 30.01], [9.32, 8.39, 30.01], [0.01, 5.79, 29.44], [8.27, 9.46, 28.12], [5.88, 9.5, 27.33], [8.3, 6.98, 27.32], [1.18, 7.01, 26.32], [-0.06, 0.95, 25.28], [6.96, 0.68, 24.29], [0.17, 8.42, 24.22], [9.35, 5.89, 23.35], [8.3, 9.45, 22.27], [8.38, 1.9, 20.94], [1.18, 9.39, 21.42], [1.09, 6.97, 20.5], [7.09, 8.25, 31.3], [4.87, 8.1, 30.01], [6.96, 5.93, 30.01], [7.09, 3.34, 29.44], [5.91, 7.01, 28.12], [3.52, 7.04, 27.33], [5.93, 4.52, 27.32], [8.27, 4.56, 26.32], [7.19, 8.14, 25.28], [4.88, 8.43, 24.34], [6.92, 5.6, 24.17], [7.22, 3.2, 23.29], [5.83, 7.07, 22.31], [5.97, 9.5, 21.45], [8.16, 7.02, 21.35], [8.26, 4.59, 20.5]], "largest_force_eV_per_A": 0.053}, "notes_on_the_results": {"warnings": ["The calculated cell of TiSe differs in shape from its measured one by over 5%, so the fit and the strains may not be the real crystal's."]}, "run_times": ["structure search with the learned potential PET-MAD and D3 (172 atoms): 192 s on 16 vCPUs (Intel Xeon).", "r²SCAN+rVV10 relaxation of a slab in our DFT code, 5 runs (64 to 172 atoms): 63 to 664 s each on 16 vCPUs (Intel Xeon).", "r²SCAN+rVV10 single point of a slab in our DFT code, 5 runs (64 to 172 atoms): 67 to 457 s each on 16 vCPUs (AMD EPYC, Intel Xeon)."]}